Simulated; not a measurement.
{"formula": "VNi2Pt", "space_group": "I-4m2", "property": "orbital make-up of the electronic states", "method": {"name": "r²SCAN, with Löwdin's projections of the states", "program": "our DFT code", "known_error": "In our tests on 61 crystals, our DFT code and VASP agreed within 0.05 eV on a centre and 1 point on a share nine times in ten, but another choice of orbitals often changes a share by 10 to 60% of itself, and typically moves a centre by 0.1 eV, or by 0.3 for an early metal's d and 0.7 for a metal's p."}, "notes": ["Our DFT code projects the states on free atoms' orbitals, made orthogonal by Löwdin's method, and our own script averages over energy, so counts and shares are approximate.", "A shell's centre is the mean energy of the middle 80% of its filled states, over all its element's atoms, and its marks are the means around their 10% and 90% points. Its count includes its share of the bonds, so a formally empty shell has one too.", "Energies are from the Fermi level, and states are counted down to −12 eV, or −17 for V 3d. A shell may have gaps between its marks, so its centre is a mean and needn't be a level. Weight in a distant band can pull a mark far out, and the centre too.", "Densities of states are of both spins, and are converged to about 5%, except beside narrow peaks and in dips. Those at the Fermi level are averaged over about 0.1 eV, so beside a steep edge they take in its tail.", "The rest of the states lies in shells that aren't named, such as most elements' outer s, or in no orbital, as between the atoms. Most metals' empty p shells aren't projected on, so their neighbours' counts and shares take in part of that weight.", "These states are calculated without spin–orbit coupling, which would split Pt 5d."], "caution": "The crystal's structure or ground state is in some doubt; see the notes after the results.", "values": {"filled_shells": {"V 3d": {"electrons_per_atom": 3.9, "centre_eV": -2.48, "lower_mark_eV": -5.4, "upper_mark_eV": -0.5}, "Ni 3d": {"electrons_per_atom": 8.8, "centre_eV": -1.94, "lower_mark_eV": -4.1, "upper_mark_eV": -0.6}, "Pt 5d": {"electrons_per_atom": 8.9, "centre_eV": -4.46, "lower_mark_eV": -5.9, "upper_mark_eV": -1.5}}, "states_at_the_fermi_level_per_eV_per_atom": 0.71, "mean_states_per_eV_per_atom_in_ranges_from_the_fermi_level": {"−1.5 to 0 eV": 1.48, "−0.3 to 0 eV": 0.83, "0 to 0.3 eV": 0.65, "0 to 1.5 eV": 1.07}, "shares_at_the_fermi_level_percent": {"Ni 3d": 42, "V 3d": 39, "Pt 5d": 10, "the rest": 8}, "states_at_the_fermi_level_per_eV_per_atom_of_its_element": {"V 3d": 1.12, "Ni 3d": 0.61, "Pt 5d": 0.29}}, "structure": {"cell": {"a": 3.623, "c": 7.438}, "sites": [["V", "2a", 0, 0, 0], ["Ni", "2b", 0, 0, 0.5], ["Ni", "2c", 0, 0.5, 0.25], ["Pt", "2d", 0, 0.5, 0.75]], "relaxed_in": "r²SCAN", "starting_structure": "a calculated one from the Alexandria database"}, "ground_state": {"method": "r²SCAN", "program": "our DFT code", "energy_above_hull_meV_per_atom": 0, "magnetic_order": "antiferromagnetic"}, "notes_on_the_results": {"notes": ["Within 1.5 eV of the Fermi level the density of states, per eV and atom and averaged over about 0.1 eV, is highest (2.30) at −1.45 eV. It stays above half of that from −2.93 to −0.38 eV, which reaches beyond those 1.5 eV. Within 1.5 eV of the Fermi level it is lowest (0.62) at +0.25 eV.", "The remaining notes are on the crystal's structure and ground state.", "Only some starts reach its moments, and DFT often gives such a metal moments that the real one lacks, so this one's may not be real."]}, "run_times": {"this_property": ["Our DFT code, r²SCAN single point with density of states (8 atoms, 567 k-points, 3,328-point k-mesh for the density of states, spin-polarised): 62 s on 16 vCPUs (AMD EPYC)."]}}